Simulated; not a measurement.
{"formula": "La2ZnIn", "space_group": "Fm-3m", "property": "magnetic ground state among collinear orders", "method": {"name": "r²SCAN", "program": "dft", "known_error": "On metals with no moment on V to Ni or in an f shell in our tests, it told rightly whether a magnet has a net moment or is an antiferromagnet in 4 of 7, gave moments to 7 of 18 that have no magnetic order, and made weak magnets' moments several times too large. Its competing phases and elements may have used any of our builds. Put on one zero, their energies agreed within 0.13 meV per atom in nine of ten, but about one magnetic run in fifty ended in another state."}, "notes": ["The moments are spins alone, and a site's is that within a sphere whose radius is about 0.4 of its atom's shortest bond."], "caution": "Some of these results are doubtful; see the notes after them.", "values": {"magnetic_order": "ferromagnetic", "kind_of_order_is_decided_in_this_method": false, "net_moment_μB_per_formula_unit": 0.69, "magnetisation_T": 0.069, "site_moments_μB": {"La": 0.15, "Zn": 0.08, "In": -0.05}, "spin_polarisation_at_fermi_level_percent": -9, "list_of_orders": [{"order": "parallel spins", "energy_meV_per_magnetic_atom": 0}, {"order": "no moments", "energy_meV_per_magnetic_atom": 2.8}]}, "structure": {"cell": {"a": 7.762}, "sites": [["La", "8c", 0.25, 0.25, 0.25], ["Zn", "4a", 0, 0, 0], ["In", "4b", 0.5, 0.5, 0.5]], "relaxed_in": "r²SCAN", "starting_structure": "a calculated one from the Alexandria database"}, "ground_state": {"method": "r²SCAN", "program": "dft", "energy_above_hull_meV_per_atom": 32}, "notes_on_the_results": {"notes": ["By their coarse meshes of k-points, the list's energies can be several meV off.", "The polarisation is averaged over about 0.1 eV, and is negative since it favours the minority spin.", "Another structure of this formula, one from Alexandria in space group P4/mmm, lies 12 meV per atom below the crystal.", "The magnetic order is undecided, since the lowest states are too close to rank with confidence. One of them has no moments, and the values are for another. DFT often gives a metal weak moments that the real one lacks, so this one's may not be real.", "This is the lowest state found from seven collinear starts. The list's distances and energies, per La or Zn atom, are from rougher runs with fewer k-points, on the structure relaxed from parallel spins. With the two compared states relaxed and with the full k-points, the best other state lies 1.6 meV per La or Zn atom higher."]}}